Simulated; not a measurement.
{"step": "C2H5* → C2H4* + H*", "face": "Rh(100)", "about": "Part of a network of reactions for the thermal atomic layer deposition of Rh on itself. The slab was cut from the crystal at rev-vdW-DF2's lattice (a = 3.811 Å), and is 7.6 Å thick, with its lowest 60% of atoms held. In rev-vdW-DF2 its surface energy is 14% above that of the lowest face that was tried, (111). In rev-vdW-DF2's tests of this slab with Cl, CO and an adatom, a finer k-mesh than the energies' moved an energy of adsorption by up to 0.01 eV (0.6%), a wider cell (where the site was the same) by 0.007 eV (0.4%), and more held layers by 0.02 eV (1.1%), where the percentages are of those energies' mean size.", "method": "Plane-wave PAW DFT in our DFT code. rev-vdW-DF2 made the structures and vibrations, from starts that learned potentials proposed, and r²SCAN+rVV10, optB88-vdW and RPBE are single points on those structures. optB88-vdW is close kin to rev-vdW-DF2, so their agreement shows little, and RPBE has no dispersion, so it binds large fragments too weakly. A star marks what is adsorbed. Each fragment is alone in its cell on a clean face, where a film that grows is crowded and rough. Energies are electronic, with no zero-point energy unless they say so. The slab is Rh80, with its lowest 48 atoms held, in a cell of 1.16 nm² by 25 Å, with a dipole correction. Its k-mesh is 2×2 shifted for structures and 3×3 for energies, which are extrapolated from a Gaussian smearing of 0.2 eV. Each energy had a search for lower electronic states. rev-vdW-DF2's also tested for a magnet, and the other methods have spin only where it found one. Wavenumbers are with the slab held still, so by the reduced mass the stretch of a bond to one of its atoms is too low, by up to about half where that atom is much the lighter. Reactants and products are each at their lowest found, and apart, from runs that aren't among those timed here. Atoms count as bonded within 1.22 times the sum of their covalent radii plus 0.1 Å, and hollows of different stacking aren't told apart.", "search": "The learned potential PET-MAD began 18 scans and 40 guesses with the bonds half made, and refined the lowest, which it also tried at 24 other places. Another learned potential climbed from 32 copies of the lowest tops. DFT tried 2 of the lowest paths, and a lower one may exist. Moves between sites and conformers are taken to be faster than the step. One calculator jumped between all these structures, which is the likely cause of any warning on its trajectory's energy.", "known_errors": ["Against 15 barriers of small molecules on Ru, Rh, Ir and NiAl, derived from measurements (three are those of functionals that match molecular beams, one of them RPBE), the mean absolute error was 0.41 eV (46% of the mean size) in rev-vdW-DF2, 0.50 (55%) in r²SCAN+rVV10, 0.35 (39%) in optB88-vdW and 0.16 (18%) in RPBE. On average rev-vdW-DF2 put the 7 from the gas 0.56 eV (77%) too low, the 5 splittings on the surface 0.29 eV (31%) too low and the 3 recombinations 0.28 eV (22%) too high. In rev-vdW-DF2, 29 differences between them of over 0.2 eV (0.87 on average) were 58% off, and 86% had the right sign. So rev-vdW-DF2 missed our pass mark (0.2 eV and 25%, with differences under 50% off and 85% right in sign). RPBE met it. Trends between faces are barely tested. No measured case had a halogen, a precursor or a large ligand, or was on Mo or a silicide.", "A random 162 steps were searched again on PET-MAD alone, about three times as hard and from another seed. In rev-vdW-DF2 its top was over 0.1 eV lower (about 14% of a typical barrier) in 24, and that much higher in 11. Only 10 of the lower ones were converged saddles that lead to the products, and those were at most 0.5 eV lower.", "As a test of the program alone, VASP made r²SCAN+rVV10 single points on the same structures for 1099 steps of smaller fragments without spin. Its barriers differed from our DFT code's by a mean 0.004 eV (0.6% of their mean size), and by at most 0.03."], "outcome": "The top is a saddle that was converged on DFT's forces, with a negative curvature along its mode. DFT relaxations from its two sides gave the structures before and after it. Those could stop at 0.05 eV/Å, so either may be a shelf and no true minimum.", "top_above_the_reactants_eV": {"rev-vdW-DF2": 0.23, "r²SCAN+rVV10": 0.21, "optB88-vdW": 0.28, "RPBE": 0.3, "range": "0.09 eV, 35% of their mean size (0.07 eV without RPBE)"}, "reaction_energy_eV": {"rev-vdW-DF2": -0.43, "r²SCAN+rVV10": -0.48, "optB88-vdW": -0.41, "RPBE": -0.3, "range": "0.18 eV, 44% of their mean size (0.07 eV without RPBE)", "signs": "agree"}, "rates": {"about": "By transition-state theory, at kT/h over the highest in free energy of the top and the two sides, with no tunnelling, diffusion or count of equivalent paths. Where two fragments meet, a constant is per site, and is to be multiplied by both coverages. The adsorbate's atoms vibrate harmonically on a rigid slab, with imaginary modes and those under 50 cm⁻¹ raised to that, which understates the entropy of what is loosely bound.", "°C": [200, 300, 400], "forward": {"rev-vdW-DF2_zero_point_change_to_the_top_eV": -0.08, "rev-vdW-DF2_prefactor_over_the_top_at_300_°C_per_s": "5.5e+12", "log10_rate_constant_per_s": {"rev-vdW-DF2": [11.1, 11.4, 11.6], "r²SCAN+rVV10": [11.3, 11.6, 11.8], "optB88-vdW": [10.6, 11.0, 11.3], "RPBE": [10.3, 10.8, 11.1], "range": [1.0, 0.8, 0.7], "range_without_RPBE": [0.7, 0.6, 0.5]}}, "backward": {"rev-vdW-DF2_zero_point_change_to_the_top_eV": 0.03, "rev-vdW-DF2_prefactor_over_the_top_at_300_°C_per_s": "9.0e+12", "log10_rate_constant_per_s": {"rev-vdW-DF2": [5.6, 6.9, 7.8], "r²SCAN+rVV10": [5.3, 6.6, 7.6], "optB88-vdW": [5.3, 6.6, 7.6], "RPBE": [6.2, 7.4, 8.2], "range": [0.9, 0.8, 0.6], "range_without_RPBE": [0.3, 0.3, 0.2]}}}, "in_rev-vdW-DF2": {"apart": {"C2H5*": "C to 2 Rh; H to 1 Rh", "C2H4*": "C to 1 Rh (×2)", "H*": "H to 2 Rh"}, "along_the_path": {"before": {"eV_against_the_top_on_the_structures_mesh": -0.01, "parting_C4–H5_Å": 1.21, "bonded": "C to 2 Rh; C to 1 Rh; H to 1 Rh"}, "top": {"eV_against_the_top_on_the_structures_mesh": 0.0, "parting_C4–H5_Å": 1.34, "bonded": "C to 1 Rh (×2); H to 1 Rh"}, "after": {"eV_against_the_top_on_the_structures_mesh": -0.66, "parting_C4–H5_Å": 3.78, "bonded": "C to 1 Rh (×2); H to 2 Rh"}}, "at_the_top": {"bonds_to_the_slab_Å": {"C1–Rh(s)": [2.16], "C4–Rh(s)": [2.24], "H5–Rh(s)": [1.75]}, "own_bonds_Å": {"C1–H2": 1.1, "C1–H3": 1.09, "C1–C4": 1.47, "C4–H5": 1.34, "C4–H6": 1.1, "C4–H7": 1.1}, "bader_charge_e": -0.03, "bader_charges_e": {"C1": -0.15, "H2": 0.04, "H3": 0.04, "C4": -0.07, "H5": -0.01, "H6": 0.06, "H7": 0.06}, "work_function_eV": {"clean": 5.37, "with_it": 4.79}, "d_band_centre_of_the_bonded_atoms_when_clean_eV": -1.69, "largest_move_of_a_slab_atom_Å": 0.21, "wavenumbers_cm-1": "310i 69 83 99 351 356 609 685 849 967 1038 1073 1164 1216 1391 1415 1558 2947 2985 3044 3067", "structure_Å": "C1 0.00 0.00 2.05; H2 -0.71 0.81 2.26; H3 -0.38 -1.00 2.30; C4 1.39 0.27 2.42; H5 2.32 0.29 1.45; H6 1.89 -0.54 2.98; H7 1.60 1.26 2.83; Rh(s) 1.12 0.11 0.20"}}, "run_times": ["a search for a fragment's poses with the learned potential PET-MAD (87 atoms): 200 s on 16 vCPUs (Intel Xeon).", "a search for a step's saddles with the learned potential PET-MAD (87 atoms): 974 s on 16 vCPUs (AMD EPYC).", "rev-vdW-DF2 search for a saddle and its ends in our DFT code, with the learned potential PET-MAD choosing the steps (87 atoms): 1,495 s on 16 vCPUs (Intel Xeon).", "rev-vdW-DF2 relaxation of a slab in our DFT code (80 atoms): 67 s on 16 vCPUs (Intel Xeon).", "rev-vdW-DF2 single point on a slab in our DFT code, with a search for lower electronic states, 3 runs (80 to 87 atoms): 36 to 1,063 s each on 16 vCPUs (AMD EPYC, Intel Xeon).", "r²SCAN+rVV10 single point on a slab in our DFT code, with a search for lower electronic states, 2 runs (80 to 87 atoms): 157 to 226 s each on 16 vCPUs (AMD EPYC).", "optB88-vdW single point on a slab in our DFT code, with a search for lower electronic states, 2 runs (80 to 87 atoms): 103 to 129 s each on 16 vCPUs (Intel Xeon).", "RPBE single point on a slab in our DFT code, with a search for lower electronic states, 2 runs (80 to 87 atoms): 101 to 153 s each on 16 vCPUs (AMD EPYC, Intel Xeon).", "searches for saddles and their ends with a learned potential, and not DFT (87 atoms): 6 s on one shared H100.", "rev-vdW-DF2 force constants of an adsorbate by finite differences in our DFT code, 2 runs (87 atoms): 550 to 1,277 s each on 16 vCPUs (AMD EPYC, Intel Xeon)."]}